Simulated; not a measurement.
{"formula": "HfTi7N8", "space_group": "Fm-3m", "property": "plasma frequency and Fermi velocity", "method": {"name": "r²SCAN", "program": "The DFT code and BoltzTraP2 26.3.1", "known_error": "In our tests on 28 metals, its plasma frequencies missed the measured ones by 13% in the median and were mostly too high, most of all in the magnets Fe and FeSn, at 1.7 and 2.6 times the measured."}, "notes": ["BoltzTraP2 interpolated the bands from 2024 irreducible k-points. The sums over the Fermi surface are at 300 K, without spin–orbit coupling. The plasma frequency is Drude's, unscreened. All electrons are taken to have one mean free path λ, which isn't calculated. Correlations that make electrons heavier are left out."], "structure": {"cell": {"a": 8.554}, "sites": [["Hf", "4a", 0, 0, 0], ["Ti", "4b", 0.5, 0.5, 0.5], ["Ti", "24d", 0, 0.25, 0.25], ["N", "8c", 0.25, 0.25, 0.25], ["N", "24e", 0.254, 0, 0]], "relaxed_in": "r²SCAN", "starting_structure": "an ordered model of a disordered alloy, made by putting other elements into a structure from the Materials Project or the Crystallography Open Database and relaxing it with the learned potential PET-OMat"}, "values": {"plasma_frequency_eV": 6.84, "rms_fermi_velocity_1e5_m_per_s": 6.54, "resistivity_times_mean_free_path_1e-16_ohm_m2": 7.15}, "ground_state": {"method": "r²SCAN", "program": "dft", "energy_above_hull_meV_per_atom": 19, "magnetic_order": "none"}, "run_times": {"this_property": ["r²SCAN single point with band energies, 2 runs (16 atoms, 7×7×7 k-mesh): 11 s (bands at 29 k-points) and 15 s (bands at 56 k-points) on 4 vCPUs (AMD EPYC).", "r²SCAN single point with band energies, 10 runs (16 atoms, 7×7×7 k-mesh): from 8 s (bands at 120 k-points) to 27 s (bands at 1,012 k-points) on 16 vCPUs, summing to 2.5 min.", "BoltzTraP2, band interpolation and Boltzmann transport, 6 runs (16 atoms): from 13 s (9 bands, 29 irreducible k-points) to 1.7 min (9 bands, 2,024 irreducible k-points) on 4 vCPUs (AMD EPYC), summing to 3.2 min.", "Together these used 55 vCPU-minutes."]}}